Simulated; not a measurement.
{"material": "LaAlSi2", "space_group": "P-3m1 (164)", "method": "Plane-wave PAW DFT in our DFT code, on a perfect, fully ordered crystal, which may really be disordered, or stable only at another pressure or temperature. The main method, r²SCAN, relaxed it at 0 K within its space group, and searched its primitive cell for a lower electronic or magnetic state. Its Fermi surface is in r²SCAN, PBEsol, LAK (the meta-GGA of Lebeda, Aschebrock and Kümmel), HSE06 and r²SCAN with spin–orbit coupling, all from that structure and any moments, with no further search. Spin–orbit coupling is left out unless it's named. The interpolated bands were cut into sheets at a row of energies, for a thermal mean at 295 K, and Chambers's formula was summed over the electrons' semiclassical orbits on them, without magnetic breakdown. Except in any section on phonons, the scattering isn't calculated. Every state is assumed to have either the same mean free path λ or the same relaxation time, whose size then cancels from the weak-field Hall coefficient. In r²SCAN with spin–orbit coupling the sheets are the program's coarser ones, since the run with the usual ones failed. The Hall tensors for assumed scattering in r²SCAN with spin–orbit coupling, at 295 K, and any bands' parts of them, come instead from further runs, in which our own code summed the weak-field limit of Chambers's formula over the sheets' triangles, with no orbits. Those sheets were cut at the usual accuracy, though in r²SCAN with spin–orbit coupling without the program's optional refinement.", "definitions": "The Hall tensor R is that of E = (R B) × J, and is negative for electrons. Its mean is a third of its trace. The Hall density is 1/|eR|, from that mean, and counts the carriers only for a single round pocket. ρλ is the resistivity times an equal path, and its mean is that of the mean conductivity. The Hall mobility is the size of the mean R over the mean resistivity, so in an anisotropic metal it mixes directions. It's left out where the anisotropy is extreme, or puts it above the mobility for every choice of axes. The ballistic conductance is per area of the named plane. x lies along a, y in the plane of a and b, and z at right angles to both.", "tests": "Our tests, as shares of a Hall tensor's largest component (or of 0.5e-10 m³/C, if that is more), for assumed scattering: in the main method, finer meshes and sheets moved about 4,000 metals' tensors at 0 K by a median 0.3%, about one in 100 by over 10%, and the worst by 56%. Our own sum over the triangles stands in for the orbits where the usual sheets failed, where ρλ differs over tenfold between directions, or where the tensors at 0 and 295 K lie very far apart. In PBEsol, VASP with BoltzTraP2 repeated 131 cells of up to 8 atoms within a median 2.5% for equal paths and 5% for equal times, though a tenth were over about 20% off, and the worst 73%. The finer settings moved the mean transverse magnetoresistance at 100 T nm by a median 0.3% of itself and up to 20%, where it's over 0.001%. HSE06's k-mesh is twice as coarse as the others', and neither it nor the phonons' meshes were tested.", "lab_check": "Our Hall coefficients missed their lab check, which was fixed beforehand for equal paths. In 15 nonmagnetic compounds at room temperature, two of them silicides and none an aluminide, the main method's differed from the measured ones by a median 59%, with one sign wrong, and 5 of 14 elements' signs were wrong too. For equal times the compounds' differed by 57%, with no sign wrong. With the phonons' own scattering they differed by 39%, with no sign wrong, in the 14 that gave a value. Most of the measurements are of films or were read off figures, and three doubtful ones were left out. Other studies of three of our worst misses, which we looked for only afterwards, differ from those used by up to tenfold and lie nearer to ours, so these figures may overstate our errors up to twofold.", "doubts": ["Some of these results are doubtful; see the notes after them."], "with_the_phonons'_scattering": "Its phonons weren't calculated, so its stability is unchecked too.", "Hall_coefficient_at_295_K_for_assumed_scattering_1e-10_m3_C": {"r²SCAN": {"equal_mean_free_paths": {"field along a": -10.5, "field along c": -11.5, "mean": -10.9}, "equal_relaxation_times": {"field along a": -1.29, "field along c": -5.8, "mean": -2.79}}, "PBEsol": {"equal_mean_free_paths": {"field along a": -11.7, "field along c": -11.1, "mean": -11.5}, "equal_relaxation_times": {"field along a": -2.43, "field along c": -6.19, "mean": -3.68}}, "LAK": {"equal_mean_free_paths": {"field along a": -14.2, "field along c": -12.4, "mean": -13.6}, "equal_relaxation_times": {"field along a": -0.882, "field along c": -5.57, "mean": -2.44}}, "HSE06": {"equal_mean_free_paths": {"field along a": -11.2, "field along c": -13.3, "mean": -11.9}, "equal_relaxation_times": {"field along a": 0.763, "field along c": -6.03, "mean": -1.5}}, "r²SCAN with spin–orbit coupling": {"equal_mean_free_paths": {"field along a": -10.8, "field along c": -11.7, "mean": -11.1}, "equal_relaxation_times": {"field along a": -1.18, "field along c": -5.87, "mean": -2.75}}}, "its_mean_for_equal_paths": {"sign": "All 5 methods with a value have it negative, though they share that assumption.", "range_across_methods_1e-10_m3_C": 2.7, "as_percent_of_their_mean_size": 23.0}, "from_that_mean": {"r²SCAN": {"sign": "as of electrons", "Hall_density_1e22_per_cm3": 0.574, "Hall_density_per_atom": 0.125, "Hall_mobility_for_each_nm_of_path_cm2_V_s": 4.57}, "PBEsol": {"sign": "as of electrons", "Hall_density_1e22_per_cm3": 0.543, "Hall_density_per_atom": 0.118, "Hall_mobility_for_each_nm_of_path_cm2_V_s": 4.83}, "LAK": {"sign": "as of electrons", "Hall_density_1e22_per_cm3": 0.458, "Hall_density_per_atom": 0.0996, "Hall_mobility_for_each_nm_of_path_cm2_V_s": 5.46}, "HSE06": {"sign": "as of electrons", "Hall_density_1e22_per_cm3": 0.524, "Hall_density_per_atom": 0.114, "Hall_mobility_for_each_nm_of_path_cm2_V_s": 4.72}, "r²SCAN with spin–orbit coupling": {"sign": "as of electrons", "Hall_density_1e22_per_cm3": 0.562, "Hall_density_per_atom": 0.122, "Hall_mobility_for_each_nm_of_path_cm2_V_s": 4.65}}, "by_band_in_r²SCAN_for_equal_paths": {"about": "The bands near the Fermi level, upwards in energy, but for those with next to no part. Two that a screw axis sticks together on a face of the zone count as one.", "bands": [{"percent_of_the_conductivity": 35.5, "part_of_the_mean_Hall_coefficient_1e-10_m3_C": 2.27}, {"percent_of_the_conductivity": 58.9, "part_of_the_mean_Hall_coefficient_1e-10_m3_C": -11.8}, {"percent_of_the_conductivity": 5.6, "part_of_the_mean_Hall_coefficient_1e-10_m3_C": -1.35}]}, "magnetoresistance": {"about": "The rise of the resistivity in a field, in % and to no finer than 0.001, for equal paths. It depends only on the field times the path. A mean is over fields and currents along x, y and z. These values have no lab check.", "transverse_mean": {"r²SCAN": {"100 T nm": 2.3, "1000 T nm": 76.0}, "PBEsol": {"100 T nm": 2.6, "1000 T nm": 81.0}, "LAK": {"100 T nm": 2.1, "1000 T nm": 73.0}, "HSE06": {"100 T nm": 2.2, "1000 T nm": 80.0}, "r²SCAN with spin–orbit coupling": {"100 T nm": 2.2, "1000 T nm": 76.0}}, "longitudinal_mean": {"r²SCAN": {"100 T nm": 1.8, "1000 T nm": 31.0}, "PBEsol": {"100 T nm": 2.0, "1000 T nm": 34.0}, "LAK": {"100 T nm": 1.6, "1000 T nm": 26.0}, "HSE06": {"100 T nm": 1.8, "1000 T nm": 32.0}, "r²SCAN with spin–orbit coupling": {"100 T nm": 1.8, "1000 T nm": 31.0}}, "in_r²SCAN_at_100_T_nm": {"field along x": {"current along x": 0.57, "current along y": 0.67, "current along z": 2.9}, "field along y": {"current along x": 0.68, "current along y": 0.57, "current along z": 2.9}, "field along z": {"current along x": 3.3, "current along y": 3.3, "current along z": 4.4}}}, "Fermi_surface": {"r²SCAN": {"rho_lambda_1e-16_ohm_m2": {"along a": 16.8, "along c": 135.0, "mean": 23.8}, "mean_speed_1e5_m_s": 6.96, "ballistic_conductance_1e15_S_m2": {"(0001)": 0.126, "(10-10)": 0.384, "(11-20)": 0.393, "(10-11)": 0.364}}, "PBEsol": {"rho_lambda_1e-16_ohm_m2": {"along a": 17.0, "along c": 117.0, "mean": 23.8}, "mean_speed_1e5_m_s": 6.39, "ballistic_conductance_1e15_S_m2": {"(0001)": 0.134, "(10-10)": 0.382, "(11-20)": 0.391, "(10-11)": 0.361}}, "LAK": {"rho_lambda_1e-16_ohm_m2": {"along a": 17.7, "along c": 134.0, "mean": 24.9}, "mean_speed_1e5_m_s": 7.1, "ballistic_conductance_1e15_S_m2": {"(0001)": 0.123, "(10-10)": 0.365, "(11-20)": 0.374, "(10-11)": 0.346}}, "HSE06": {"rho_lambda_1e-16_ohm_m2": {"along a": 17.9, "along c": 143.0, "mean": 25.2}, "mean_speed_1e5_m_s": 7.64, "ballistic_conductance_1e15_S_m2": {"(0001)": 0.118, "(10-10)": 0.363, "(11-20)": 0.371, "(10-11)": 0.343}}, "r²SCAN with spin–orbit coupling": {"rho_lambda_1e-16_ohm_m2": {"along a": 16.9, "along c": 138.0, "mean": 23.9}, "mean_speed_1e5_m_s": 6.91, "ballistic_conductance_1e15_S_m2": {"(0001)": 0.124, "(10-10)": 0.383, "(11-20)": 0.392, "(10-11)": 0.362}}}, "at_0_K": {"Hall_coefficient_1e-10_m3_C": {"r²SCAN": {"equal_mean_free_paths": {"field along a": -9.94, "field along c": -11.8, "mean": -10.6}, "equal_relaxation_times": {"field along a": -1.25, "field along c": -5.92, "mean": -2.8}}}, "largest_change_of_a_component_with_finer_meshes_and_sheets_in_r²SCAN": {"equal_mean_free_paths": {"1e-10_m3_C": 0.069, "percent_of_the_largest_component": 0.6}, "equal_relaxation_times": {"1e-10_m3_C": 0.028, "percent_of_the_largest_component": 0.5}}}, "copper_calculated_likewise": {"Hall_coefficient_at_295_K_1e-10_m3_C": {"with_the_phonons'_scattering": {"r²SCAN": -0.399, "PBEsol": -0.389, "RPBE": -0.477}, "equal_mean_free_paths": {"r²SCAN": -0.357, "PBEsol": -0.358, "LAK": -0.35, "HSE06": -0.375}, "equal_relaxation_times": {"r²SCAN": -0.452, "PBEsol": -0.453, "LAK": -0.444, "HSE06": -0.472}}, "transverse_magnetoresistance_at_100_T_nm_percent": {"r²SCAN": 0.027, "PBEsol": 0.027, "LAK": 0.027, "HSE06": 0.028}}, "structure_in_r²SCAN": {"conventional_cell": {"lengths_A": [4.1703, 4.1703, 11.5367], "angles_deg": [90.0, 90.0, 120.0]}, "primitive_vectors_A": [[4.1703, 0.0, 0.0], [-2.0852, 3.6116, 0.0], [0.0, 0.0, 11.5367]], "fractional_sites": [["La", 0.0, 0.0, 0.1829], ["La", 0.0, 0.0, 0.8171], ["Al", 0.3333, 0.6667, 0.4195], ["Al", 0.6667, 0.3333, 0.5805], ["Si", 0.3333, 0.6667, 0.0053], ["Si", 0.6667, 0.3333, 0.9947], ["Si", 0.3333, 0.6667, 0.641], ["Si", 0.6667, 0.3333, 0.359]]}, "notes_on_the_results": {"doubts": ["In r²SCAN its ρλ differs 8-fold between directions, so a polycrystal's Hall coefficient can lie far from this mean."]}, "run_times": ["r²SCAN relaxation of the crystal, with a search for lower electronic states, in our DFT code (8 atoms): 106 s on 32 vCPUs (Intel Xeon).", "r²SCAN Fermi sheets at 295 K, with their orbits in a magnetic field, in our DFT code (8 atoms): 572 s on 16 vCPUs (Intel Xeon).", "r²SCAN Fermi sheets at 0 K, with their orbits in a magnetic field, in our DFT code, 2 runs (8 atoms): 38 to 83 s each on 16 vCPUs (Intel Xeon).", "PBEsol Fermi sheets at 295 K, with their orbits in a magnetic field, in our DFT code (8 atoms): 432 s on 16 vCPUs (Intel Xeon).", "LAK Fermi sheets at 295 K, with their orbits in a magnetic field, in our DFT code (8 atoms): 97 s on 16 vCPUs (AMD EPYC).", "HSE06 Fermi sheets at 295 K, with their orbits in a magnetic field, in our DFT code (8 atoms): 120 s on 16 vCPUs (AMD EPYC).", "r²SCAN with spin–orbit coupling Fermi sheets at 295 K, with their orbits in a magnetic field, in our DFT code, in which at least one calculation stopped for want of memory: 241 s on 16 vCPUs (AMD EPYC 9755).", "r²SCAN with spin–orbit coupling Fermi sheets at 295 K, with their orbits in a magnetic field, in our DFT code (8 atoms): 54 s on 16 vCPUs (AMD EPYC).", "r²SCAN with spin–orbit coupling Fermi sheets at 295 K, for the sum over their triangles, in our DFT code (8 atoms): 55 s on 16 vCPUs (AMD EPYC)."]}